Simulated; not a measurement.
{"formula": "NaCuZrSeS2", "space_group": "Cmcm", "property": "relaxed structure and formation energy", "method": {"name": "r²SCAN", "program": "dft", "known_error": "On compounds other than oxides and halides in our tests, it missed measured formation enthalpies by 0.06 eV per atom and volumes by 1.6% on average. Its competing phases and elements may have used any of our builds. Put on one zero, their energies agreed within 0.13 meV per atom in nine of ten, but about one magnetic run in fifty ended in another state."}, "notes": ["A learned potential took the relaxation's first steps, and DFT finished it. No distortion of lower symmetry was looked for, except any that an order of spins or orbitals brings, so the crystal may be unstable against one.", "The hull is built from a list of measured and predicted phases of these elements, in the same method. Most of those were relaxed by a learned potential and then loosely by DFT, which in a few left the potential's cell as it was.", "In our tests the cohesive energies of 22 transition metals missed by 0.4 eV per atom on average, and a compound carries its elements' errors in proportion.", "Our list of phases has no other structure of this formula, so none was compared.", "r²SCAN puts Cu's and Ag's filled d levels too high, so such a compound's gap is typically 0.6 to 1.1 eV too narrow, and can close."], "caution": "Some of these results are doubtful; see the notes after them.", "values": {"formation_energy_eV_per_atom": -1.35, "energy_above_hull_meV_per_atom": 8, "cohesive_energy_eV_per_atom": 4.53, "band_gap_eV": 0.57, "gap_is_direct": false, "least_direct_gap_eV": 0.58, "density_g_per_cm3": 4.29, "volume_Å3_per_atom": 20.7, "magnetic_order": "none", "dimensions_of_bonding": 3, "is_polar": false, "nearest_neighbours_Å": {"Cu–S": 2.26, "Cu–Se": 2.43, "Zr–S": 2.58, "Na–S": 3.0}, "neighbours": {"Na": "4 S at 3.00 Å and 2 Se at 3.01 Å [NaS₄Se₂ trigonal prism]", "Cu": "2 S at 2.26 Å, 2 Se at 2.43 Å and 4 Zr at 3.15 Å [CuS₂Se₂ tetrahedron, angles 101 to 111°]", "Zr": "4 S at 2.58 Å, 2 Se at 2.77 Å and 4 Cu at 3.15 Å [ZrS₄Se₂ octahedron]", "Se": "2 Cu at 2.43 Å (101° apart), 2 Zr at 2.77 Å and 2 Na at 3.01 Å", "S": "1 Cu at 2.26 Å, 2 Zr at 2.58 Å and 2 Na at 3.00 Å"}, "shortest_distances_of_other_pairs_Å": {"Na–Cu": 3.31, "Na–Na": 3.74, "Cu–Cu": 3.74, "Zr–Zr": 3.74, "Na–Zr": 3.99}, "lowest_mixture_of_other_formulas": [{"formula": "NaCuZrS3", "space_group": "Cmcm", "share_of_atoms": 0.667, "formation_energy_eV_per_atom": -1.412, "structure_is_from": "the Materials Project"}, {"formula": "NaCuZrSe3", "space_group": "Pnma", "share_of_atoms": 0.333, "formation_energy_eV_per_atom": -1.252, "structure_is_from": "the Materials Project"}], "energy_above_that_mixture_meV_per_atom": 8}, "structure": {"cell": {"a": 3.736, "b": 13.276, "c": 10.016}, "sites": [["Na", "4c", 0, 0.2339, 0.25], ["Cu", "4c", 0, 0.5281, 0.25], ["Zr", "4a", 0, 0, 0], ["Se", "4c", 0, 0.9113, 0.25], ["S", "8f", 0, 0.3747, 0.5644]], "relaxed_in": "r²SCAN", "before_relaxation": {"source": "a calculated one from the Open Quantum Materials Database", "space_group": "Cmcm", "cell": {"a": 3.737, "b": 13.274, "c": 10.017}, "sites": [["Na", "4c", 0, 0.232, 0.25], ["Cu", "4c", 0, 0.5283, 0.25], ["Zr", "4a", 0, 0, 0], ["Se", "4c", 0, 0.9095, 0.25], ["S", "8f", 0, 0.3732, 0.5634]]}}, "notes_on_the_results": {"notes": ["With a gap as narrow as this crystal's, r²SCAN can put the wrong valley lowest, as it does in Ge.", "Through its 2 Se and 4 S, Na shares faces with 2 Na, edges with 3 Cu and 2 Zr, and corners with 2 Cu and 8 Zr. Through its 2 Se and 2 S, Cu shares edges with 3 Na and 4 Zr, and corners with 2 Na and 2 Cu (Cu–Se–Cu 101°). Through its 2 Se and 4 S, Zr shares edges with 2 Na, 4 Cu and 2 Zr, and corners with 8 Na and 2 Zr (Zr–Se–Zr 130°).", "The formation energy is relative to bcc Na, fcc Cu, ω-Zr (lower in r²SCAN than its usual form), trigonal Se and orthorhombic S₈.", "No moments survive from a start with parallel spins.", "The band gap is indirect, from the zone-boundary point k = (0, 1, 0) to Γ. The least direct gap lies at the zone-boundary point k = (0, 1, 0). Here k is in the reciprocal axes of the conventional cell."]}, "run_times": {"relaxation_and_ground_state": ["The learned potential PET-MAD, first guess at the structure, which DFT may not use (12 atoms): 16 s on 4 vCPUs (Intel Xeon).", "r²SCAN single point, 3 runs (12 atoms): from 23 s (160 k-points) to 26 s (192 k-points) on 4 vCPUs (Intel Xeon), summing to 73 s.", "r²SCAN relaxation (12 atoms, 96 k-points, 5 steps): 6 s on 16 vCPUs (AMD EPYC).", "r²SCAN single point with band energies (12 atoms, 96 k-points, bands at 99 k-points): 18 s on 16 vCPUs (Intel Xeon).", "r²SCAN single point with band energies (12 atoms, 96 k-points, bands at 8 k-points): 21 s on 4 vCPUs (Intel Xeon).", "Together these used 14 vCPU-minutes."]}}